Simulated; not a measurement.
{"formula": "Ru2Rh6Pt", "space_group": "C2/m", "property": "electric field gradients and quadrupole couplings", "method": {"name": "r²SCAN", "program": "dft", "known_error": "These runs use's own PAW data, which differ from the ground state's."}, "notes": ["The gradients are for atoms at rest. Vzz is the tensor's principal value of largest size. A coupling is the size of eQVzz/h, for the isotope's tabulated quadrupole moment Q (Stone, IAEA, INDC(NDS)-0833, 2021). A site's number counts its element's sites in the structure's order.", "Spin–orbit coupling is left out, which can move the gradients at and beside Pt. In our tests it moved some heavy elements' by next to nothing, and Bi's in Bi₂Se₃ by over half.", "We haven't compared a gradient at Pt with measurement, so the known error doesn't cover it."], "caution": "Some of these results are doubtful; see the notes after them.", "structure": {"cell": {"a": 8.535, "b": 3.805, "c": 8.081, "beta": 108.47}, "sites": [["Ru", "4i", 0.3294, 0, 0.7731], ["Rh", "4i", 0.0012, 0, 0.6668], ["Rh", "4i", 0.3303, 0, 0.4459], ["Rh", "4i", 0.3327, 0, 0.1118], ["Pt", "2a", 0, 0, 0]], "relaxed_in": "r²SCAN", "starting_structure": "a calculated one from the Alexandria database"}, "values": {"sites": {"Ru": {"Vzz_1e21_V_per_m2": 0.49, "asymmetry": 0.86, "isotope": "101Ru", "quadrupole_coupling_size_MHz": 5.47, "highest_NQR_line_MHz": 1.48}, "Rh1": {"Vzz_1e21_V_per_m2": null}, "Rh2": {"Vzz_1e21_V_per_m2": -0.33, "asymmetry": 0.3}, "Rh3": {"Vzz_1e21_V_per_m2": -0.61, "asymmetry": 0.41}, "Pt": {"Vzz_1e21_V_per_m2": -1.38, "asymmetry": 0.06, "Vzz_axis": "at 26° to its shortest bond (to Rh)"}}}, "ground_state": {"method": "r²SCAN", "program": "dft", "energy_above_hull_meV_per_atom": 23, "magnetic_order": "none"}, "notes_on_the_results": {"notes": ["In 10²¹ V/m², Vzz comes out as +0.09 (asymmetry 0.30) at Rh1. That isn't given as a value, since it changes much with the k-points.", "At Pt, a coarser mesh of k-points changes the gradient by 8%.", "By Löwdin's projections in the DFT code, Pt's d orbitals hold 8.82 electrons, and dxy + dx²−y² − (dxz + dyz)/2 − dz² is −0.02, with z along the axis of Vzz. These counts move charge from anions to cations, so they compare only between sites with like neighbours, and to about 0.03 electron. A positive imbalance makes Vzz more positive, but uneven p orbitals, which aren't counted, often outweigh it.", "The gradient at Pt is what is left of large parts that cancel.", "At Ru, Rh2 and Rh3, a coarser mesh of k-points may change the gradient by up to a quarter, or by 0.04 × 10²¹ V/m² where it is small.", "Where the asymmetry is near 1, Vzz's sign and axis say little."]}, "run_times": {"this_property": ["r²SCAN single point with electric field gradients (9 atoms, 3,456 k-points): 82 s on 16 vCPUs (Intel Xeon).", "r²SCAN single point with electric field gradients on a coarser k-mesh as a check (9 atoms, 1,701 k-points): 2.0 min on 4 vCPUs (Intel Xeon).", "r²SCAN single point (9 atoms, 735 k-points): 15 s on 16 vCPUs (AMD EPYC).", "Together these used 34 vCPU-minutes."]}}